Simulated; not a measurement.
{"property": "formation energy and charge levels of a defect in a 2D semiconductor or insulator", "host": "monolayer ZrNCl (β)", "formula": "ZrNCl", "defect": "F on a site of Cl", "symbol": "F_Cl", "series": ["Atoms on a site of Cl, in monolayer ZrNCl, with what is put in changing", "Monolayers with F on the site of an anion, with the host changing"], "method": "Plane-wave PAW DFT in our DFT code, on a free-standing monolayer that repeats only in its plane, with no symmetry and no vibrations. r²SCAN+rVV10 made 58 rough relaxations in a cell of 72 sites at one k-point, from different sites, remade bonds, random moves and net spins, and from the lowest neutral shapes among 120 relaxations in a learned potential. The search had no starts from the learned potential PET-MAD. In 3,051 other cases its starts gave a neutral form over 0.1 eV (4% of a typical gap) below the other first starts' in 1.0%, and such a form of another defect in 2.4%. That test covered only neutral states. r²SCAN+rVV10 relaxed the lowest few at each charge in the main cell of 162 sites at Γ, and HSE06, which has no dispersion here, relaxed the lowest few of those, and each charge's shape at the next. r²SCAN+rVV10 also tried HSE06's lowest. rev-vdW-DF2 relaxed only r²SCAN+rVV10's lowest, or failing that HSE06's. Each of these three functionals has its own lattice, which is held. Forces were brought under 0.025 eV/Å. The charges from −2 to +2 were tried. The screened hybrid is a single point on HSE06's structure. It is r²SCAN with a share of exact exchange that follows the sheet's calculated screening, from 16% at short range to 100% at long range. Spin–orbit coupling is only in the values that name it, which are single points with any moment along the normal. Each listed charge's lowest state in the main cell was tested by our DFT code's search for lower electronic states. A charged cell is corrected to a lone defect by our own form of the dielectric-slab correction (after Komsa and others, Phys. Rev. X 4, 031044), with r²SCAN+rVV10's static polarisabilities and the far atoms' potentials.", "lab_check_and_known_error": "This kind missed its lab check for levels, sites and ionisation energies, and passed it for the type of doping. The levels were measured by tunnelling in Mo and W dichalcogenides on substrates, while these sheets are free, and are themselves uncertain by 0.1 to 0.35 eV. With spin–orbit shifts added, HSE06's one-electron levels missed 21 measured depths by 0.30 eV on average (14% of the gap, against a mark of 10%), mostly by being shallower, and ordered 87% of clearly different pairs rightly. Its charge transition levels missed 12 by 0.29 eV (15%), the screened hybrid's by 0.27 (14%), and both ordered only 55% rightly. HSE06 had the measured type of doping in 24 of 26 cases, and the site, shape or spin in 10 of 14, some of them measured on thicker crystals, and two hosts' ionisation energies missed by 3% on average. Before doubtful measurements were set aside those were 25 of 29, 10 of 15 and, for three hosts, 6%. No formation energy was checked against a measurement. In r²SCAN+rVV10, and mostly in Mo and W dichalcogenides, a cell about twice as large moved formation energies and levels by 0.02 eV on average (under 1% of the mean energy or gap), though a shallow carrier's can move by 0.2. In that functional VASP repeated 49 formation energies to 0.02 eV on average (0.7% of their mean size), and 99 levels to under 0.01 eV (0.3% of the gap). In 59 cases from across this kind, a search with three times the starts found an HSE06 state that was over 0.1 eV lower (4% of a typical gap) at 10 of 195 charges, by up to 0.85 eV, though at none in a Mo or W dichalcogenide.", "definitions": "A defect counts as named while its guests stay near their sites and no other atom leaves its own by most of a bond. Other defects of the same atoms, such as swaps, weren't searched in full. Charge transition levels are thermodynamic, between the lowest shapes and spins found at each charge, and include the weakly screened energy of charging a sheet in vacuum. Of the band gaps, only the screened hybrid's and G₀W₀'s have that energy too, so a level just beyond another method's edge (a negative depth) can be inside a free sheet's gap. The screened hybrid's depths can be a few tenths of an eV too large, as its gap is mostly wider than G₀W₀'s and lacks spin–orbit coupling. A substrate or a dielectric would narrow the gap, and make donors and acceptors shallower. A carrier spreads over the cell if its mean weight on the outer half of the atoms is over 60% of that on all. A charge that is only such a carrier isn't counted, and a method that doesn't hold a charge has no value for its levels. A defect that is positive at mid-gap acts as a donor, and one that is negative as an acceptor, while a neutral one may still be a deep trap. There two charges are given where a level lies within 0.1 eV, and a neutral defect's spread carrier counts as given up. The screening length is 2π times the in-plane polarisability. One-electron levels are Kohn–Sham eigenvalues above that method's valence band, aligned by the far atoms with no charge correction. They're among the ten bands on either side of the last filled one, less those that spread over the cell. Without spin or spin–orbit coupling each holds two electrons. HSE06's solid reservoirs have r²SCAN+rVV10's cells, which are scaled to its own minimum unless they hold layers, chains or molecules. In a limit that is rich in one of the host's elements, the monolayer sets the other's, and no further compound is considered. A method in which the monolayer is unstable against its elements has no such limits. Heights count from the bent sheet, and nearest atoms are in Å from the defect's middle, with z along the normal. Moments are Hirshfeld's. A small v is a vacancy.", "notes": ["In HSE06 the level to the charge +1 lies well inside the valence band, and isn't listed.", "At the charge -1, r²SCAN+rVV10 didn't hold a further electron at the defect.", "At the charge -2, r²SCAN+rVV10 didn't hold a further electron at the defect.", "In HSE06 and the screened hybrid the charge +2 is stable over less than 0.15 eV, which is within the method's error."], "host_values": {"lattice_constants_Å": {"HSE06": [3.604], "r²SCAN+rVV10": [3.604], "rev-vdW-DF2": [3.609]}, "bonds_in_HSE06_Å": {"Zr–N": [2.13, 2.15], "Zr–Cl": [2.75]}, "band_gap_eV": {"HSE06": 2.89, "screened hybrid": 3.88, "r²SCAN+rVV10": 2.19, "rev-vdW-DF2": 1.91, "r²SCAN+rVV10 with spin–orbit coupling": 2.19, "G₀W₀ from r²SCAN, on HSE06's structure": 3.54}, "valence_band_from_the_vacuum_eV": {"HSE06": -7.43, "screened hybrid": -7.97, "r²SCAN+rVV10": -6.95, "rev-vdW-DF2": -6.88, "r²SCAN+rVV10 with spin–orbit coupling": -6.95}, "static_screening_length_in_r²SCAN+rVV10_Å": 63.2, "carriers_trapped_by_the_perfect_sheet": {"about": "In the same cells and methods, the sheet with no defect was searched for a pair of holes or of electrons that traps itself, from joined atoms and broken bonds, and in HSE06 for a single carrier, from a few distortions. A positive depth means that they are lower trapped than in the band, and a negative one that the state is metastable. No barrier to trapping was calculated, and none of this was checked against a measurement.", "states": [{"carriers": "two holes", "structure_in_HSE06": "Of the host's atoms, these have drawn together: N–N from 2.69 to 1.55 Å.", "transition": "(+2/0)", "above_the_valence_band_eV": {"HSE06": -0.13, "screened hybrid": 0.3, "r²SCAN+rVV10": -0.67}}]}, "formation_energy_eV_per_formula_unit": {"HSE06": -5.98, "r²SCAN+rVV10": -6.49, "rev-vdW-DF2": -5.94}}, "formation_energy_when_neutral_eV": {"from F₂ gas and Cl₂ gas": {"HSE06": -1.93, "r²SCAN+rVV10": -1.81, "rev-vdW-DF2": -1.77}}, "charge_with_the_Fermi_level_at_mid_gap": {"HSE06": "0", "screened hybrid": "0", "r²SCAN+rVV10": "0", "rev-vdW-DF2": "0"}, "charges_stable_within_the_gap": {"HSE06": [2, 0], "screened hybrid": [2, 0]}, "charge_transition_levels": [{"transition": "(+2/0)", "caution": "Some of these results are doubtful; see the notes after them.", "from_the_vacuum_eV": {"HSE06": -7.37, "screened hybrid": -7.49, "r²SCAN+rVV10": -7.44, "rev-vdW-DF2": -7.46, "r²SCAN+rVV10 with spin–orbit coupling": -7.44}, "above_the_valence_band_eV": {"HSE06": 0.06, "screened hybrid": 0.48, "r²SCAN+rVV10": -0.5, "rev-vdW-DF2": -0.58, "r²SCAN+rVV10 with spin–orbit coupling": -0.5}, "below_the_conduction_band_eV": {"HSE06": 2.83, "screened hybrid": 3.4, "r²SCAN+rVV10": 2.69, "rev-vdW-DF2": 2.49, "r²SCAN+rVV10 with spin–orbit coupling": 2.69}, "notes_on_the_results": {"caution": ["In HSE06 and the screened hybrid the perfect sheet's own level for trapped holes is deeper than this one or within 0.2 eV of it, so in this step the defect holds them little better, if at all. In HSE06 and the screened hybrid the two carriers come together (negative U), as no stable state was found at the charge +1."]}}], "agreement_of_the_methods": "HSE06, r²SCAN+rVV10 and rev-vdW-DF2 agree on the sign of the formation energy from the elements, and span 0.16 eV, or 8% of the largest. HSE06, screened hybrid, r²SCAN+rVV10 and rev-vdW-DF2 agree on its charge at mid-gap. From the vacuum, the 4 functionals' (+2/0) levels span 0.12 eV, or 4% of HSE06's gap.", "states": [{"charge": 2, "method": "HSE06", "net_spin_μB": 0, "structure": "One F lies 0.83 Å inwards and 0.58 Å sideways from a site of Cl, with 2 Zr at 2.16 Å. From it, that site's other neighbours are 3 N at 2.70 and 2.78 (×2) Å and 1 Zr at 2.86 Å. Of the host's atoms, these have drawn together: N–N from 2.69 to 1.53 Å.", "Bader_charges_e": ["F -0.81"], "one_electron_levels_in_the_gap_eV": {"HSE06": [], "r²SCAN+rVV10 with spin–orbit coupling": []}, "charge_correction_eV": 3.42, "nearest_atoms": ["F 0.00 0.00 2.21", "Zr -0.46 -1.81 1.14", "Zr 1.34 1.30 1.14", "N 1.76 -1.02 0.43", "N -2.26 -0.76 0.78", "N -0.47 2.34 0.78", "Zr -2.31 1.33 1.19", "Cl 1.24 -2.74 3.11", "Cl 3.00 0.30 3.11", "Cl -2.26 3.34 3.03", "Cl -4.02 0.29 3.03", "Cl 1.28 3.32 3.01", "Cl -2.23 -2.77 3.01", "N -0.49 -1.75 -0.97", "N 1.28 1.30 -0.97", "Zr 3.25 -1.88 1.62", "Zr 1.18 -0.68 -1.67", "N -2.31 1.34 -0.93", "N -0.49 -3.85 0.79", "N 3.09 2.35 0.79", "N 2.75 -1.59 -0.59"]}, {"charge": 0, "method": "HSE06", "net_spin_μB": 0, "structure": "One F lies 0.67 Å inwards from a site of Cl, with 3 Zr at 2.34 Å. From it, that site's other neighbours are 3 N at 2.64 Å.", "Bader_charges_e": ["F -0.82"], "one_electron_levels_in_the_gap_eV": {"HSE06": [], "r²SCAN+rVV10 with spin–orbit coupling": []}, "nearest_atoms": ["F 0.00 0.00 2.41", "Zr 1.76 1.01 1.27", "Zr -1.77 1.02 1.27", "Zr 0.00 -2.05 1.27", "N -0.01 2.10 0.81", "N 1.82 -1.06 0.81", "N -1.83 -1.06 0.81", "Cl 3.55 -0.01 3.09", "Cl 1.77 3.08 3.09", "Cl -1.79 -3.08 3.09", "Cl -3.57 -0.01 3.09", "Cl 1.78 -3.09 3.09", "Cl -1.78 3.08 3.09", "N 1.78 1.03 -0.87", "N -1.80 1.03 -0.87", "N 0.00 -2.07 -0.87"], "next_states_found": [{"higher_by_eV": {"HSE06": 4.26}, "net_spin_μB": 0, "structure": "One F lies 0.81 Å inwards and 0.50 Å sideways from a site of Cl, with 3 Zr at 2.17 (×2) and 2.78 Å. From it, that site's other neighbours are 3 N at 2.70 and 2.76 (×2) Å. Of the host's atoms, these have drawn together: N–N from 2.69 to 1.53 Å."}]}], "run_times": ["r²SCAN+rVV10 single point in our DFT code (72 atoms): 18 s on 4 vCPUs (AMD EPYC).", "r²SCAN+rVV10 rough relaxations of the search, up to eight in turn, in our DFT code, 14 runs (72 atoms): 41 to 665 s each on 4 vCPUs (AMD EPYC 9755).", "relaxations with a learned potential, and not DFT (72 atoms): 3 s on one shared H100.", "r²SCAN+rVV10 single point in our DFT code, 4 runs (162 atoms): 46 to 117 s each on 16 vCPUs (AMD EPYC, AMD EPYC 9755).", "r²SCAN+rVV10 relaxation in our DFT code, 5 runs (162 atoms): 116 to 255 s each on 16 vCPUs (AMD EPYC 9755, Intel Xeon 6975P-C).", "HSE06 single point in our DFT code (162 atoms): 19 s on one H200.", "HSE06 relaxation in our DFT code, 4 runs (162 atoms): 14 to 28 s each on one H100.", "HSE06 search for a lower electronic state in our DFT code, 2 runs (162 atoms): 55 to 58 s each on one H100.", "r²SCAN+rVV10 search for a lower electronic state in our DFT code, 2 runs (162 atoms): 355 to 548 s each on 16 vCPUs (AMD EPYC 9755, Intel Xeon 6975P-C).", "screened hybrid single point in our DFT code (162 atoms): 34 s on one H200.", "screened hybrid single point with a search for a lower electronic state in our DFT code, 2 runs (162 atoms): 48 to 53 s each on one H100.", "rev-vdW-DF2 single point in our DFT code (162 atoms): 36 s on 16 vCPUs (AMD EPYC).", "rev-vdW-DF2 relaxation with a search for a lower electronic state in our DFT code, 2 runs (162 atoms): 203 to 209 s each on 16 vCPUs (AMD EPYC 9755).", "r²SCAN+rVV10 spin–orbit single point in our DFT code (162 atoms): 17 s on one H200.", "r²SCAN+rVV10 spin–orbit single point with a search for a lower electronic state in our DFT code, 2 runs (162 atoms): 24 to 25 s each on one H100."]}